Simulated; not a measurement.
{"formula": "Sr2RhGa2", "space_group": "C2/m", "property": "electric field gradients and quadrupole couplings", "method": {"name": "r²SCAN", "program": "dft", "known_error": "In our tests on 74 crystals, 83 quadrupole couplings of various elements lay typically 10% from the measured ones, and within 25% four times in five, though small ones can be far off."}, "notes": ["The gradients are for atoms at rest. Vzz is the tensor's principal value of largest size. A coupling is the size of eQVzz/h, for the isotope's tabulated quadrupole moment Q (Stone, IAEA, INDC(NDS)-0833, 2021). A site's number counts its element's sites in the structure's order."], "caution": "Some of these results are doubtful; see the notes after them.", "values": {"sites": {"Sr1": {"Vzz_1e21_V_per_m2": 3.91, "asymmetry": 0.98, "isotope": "87Sr", "quadrupole_coupling_size_MHz": 28.9, "highest_NQR_line_MHz": 4.41}, "Sr2": {"Vzz_1e21_V_per_m2": -2.76, "asymmetry": 0.72, "isotope": "87Sr", "quadrupole_coupling_size_MHz": 20.3, "highest_NQR_line_MHz": 3.24}, "Rh": {"Vzz_1e21_V_per_m2": -4.44, "asymmetry": 0.25}, "Ga1": {"Vzz_1e21_V_per_m2": -4.71, "asymmetry": 0.9, "Vzz_axis": "along b", "isotope": "69Ga", "quadrupole_coupling_size_MHz": 19.5, "highest_NQR_line_MHz": 11.0}, "Ga2": {"Vzz_1e21_V_per_m2": 7.41, "asymmetry": 0.76, "Vzz_axis": "along b", "isotope": "69Ga", "quadrupole_coupling_size_MHz": 30.6, "highest_NQR_line_MHz": 16.7}}}, "structure": {"cell": {"a": 11.798, "b": 4.339, "c": 11.298, "beta": 117.24}, "sites": [["Sr", "4i", 0.0054, 0, 0.1623], ["Sr", "4i", 0.1937, 0, 0.6168], ["Rh", "4i", 0.2944, 0, 0.1566], ["Ga", "4i", 0.3109, 0, 0.9401], ["Ga", "4i", 0.4973, 0, 0.6216]], "relaxed_in": "r²SCAN", "starting_structure": "a calculated one from the Alexandria database"}, "ground_state": {"method": "r²SCAN", "program": "dft", "energy_above_hull_meV_per_atom": 64, "magnetic_order": "none"}, "notes_on_the_results": {"notes": ["By Löwdin's projections, Ga1's p orbital along the axis of Vzz holds 0.70 electrons, and the two across it 0.68 each on average; Ga2's p orbital along the axis of Vzz holds 0.68 electrons, and the two across it 0.80 each on average. These counts move charge from anions to cations, so they compare only between sites with like neighbours, and to about 0.03 electron. In our tests an imbalance of under 0.2 electron followed the gradient poorly.", "At Sr1, Sr2 and Rh, a coarser mesh of k-points may change the gradient by up to a quarter, or by 0.04 × 10²¹ V/m² where it is small.", "Where the asymmetry is near 1, Vzz's sign and axis say little."]}, "run_times": {"this_property": ["r²SCAN single point with electric field gradients, 2 runs (10 atoms): 24 s (810 k-points) and 38 s (1,680 k-points) on 16 vCPUs (AMD EPYC).", "r²SCAN single point (10 atoms, 400 k-points): 25 s on 16 vCPUs (AMD EPYC).", "Together these used 23 vCPU-minutes."]}}